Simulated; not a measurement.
{"formula": "Y6Ir5Pd", "space_group": "Immm", "property": "electric field gradients and quadrupole couplings", "method": {"name": "r²SCAN", "program": "dft", "known_error": "In our tests on 74 crystals, 83 quadrupole couplings of various elements lay typically 10% from the measured ones, and within 25% four times in five, though small ones can be far off."}, "notes": ["Spin–orbit coupling is left out, which can move the gradients at and beside Ir. In our tests it moved some heavy elements' by next to nothing, and Bi's in Bi₂Se₃ by over half."], "caution": "Some of these results are doubtful; see the notes after them.", "values": {"sites": null}, "structure": {"cell": {"a": 4.885, "b": 6.745, "c": 14.66}, "sites": [["Y", "4g", 0, 0.2469, 0], ["Y", "8l", 0, 0.2514, 0.3318], ["Ir", "2b", 0, 0.5, 0.5], ["Ir", "4i", 0, 0, 0.1661], ["Ir", "4j", 0.5, 0, 0.3341], ["Pd", "2c", 0.5, 0.5, 0]], "relaxed_in": "r²SCAN", "starting_structure": "a guess, made by putting other elements into another crystal's structure, and relaxing or resizing it with learned potentials"}, "ground_state": {"method": "r²SCAN", "program": "dft", "energy_above_hull_meV_per_atom": 0, "magnetic_order": "none"}, "notes_on_the_results": {"notes": ["The gradients are for atoms at rest. Vzz is the tensor's principal value of largest size, in 10²¹ V/m², and η its asymmetry. C_Q is the size of eQVzz/h, for ¹⁹¹Ir, which has spin 3/2 and Q = +816 mb (Stone, IAEA, INDC(NDS)-0833, 2021). A site's number counts its element's sites in the structure's order. None is given as a value, since a gradient at Ir didn't settle.", "The gradient at Ir1 didn't settle, since its Vzz of about −1.15 changes by 0.91 on a coarser mesh of k-points.", "At Ir2, Vzz = −4.33 along b and η = 0.17, so ¹⁹¹Ir has C_Q = 85.4 MHz and its NQR line at 42.9 MHz.", "At Ir3, Vzz = −5.71 along b and η = 0.01, so ¹⁹¹Ir has C_Q = 113 MHz and its NQR line at 56.3 MHz. A coarser mesh of k-points changes it by 11%.", "By Löwdin's projections, Ir2's d orbitals hold 8.16 electrons, and dxy + dx²−y² − (dxz + dyz)/2 − dz² is +0.05, with z along the axis of Vzz; Ir3's d orbitals hold 8.15 electrons, and dxy + dx²−y² − (dxz + dyz)/2 − dz² is +0.06, with z along the axis of Vzz. These counts move charge from anions to cations, so they compare only between sites with like neighbours, and to about 0.03 electron. A positive imbalance makes Vzz more positive, but uneven p orbitals, which aren't counted, often outweigh it.", "Vzz at other sites: Y1 −2.86, Y2 +2.06, Pd +0.39. Vzz at Pd is unsure, since it changes much with the k-points.", "At another element's site that isn't called unsure, a coarser mesh of k-points may change the gradient by up to a quarter, or by 0.04 × 10²¹ V/m² where it is small."]}, "run_times": {"this_property": ["r²SCAN single point with electric field gradients, 2 runs (12 atoms, 800 eV cutoff): 40 s (432 k-points) and 82 s (960 k-points) on 16 vCPUs (AMD EPYC).", "r²SCAN single point (12 atoms, 432 k-points): 12 s on 16 vCPUs (AMD EPYC).", "Together these used 36 vCPU-minutes."]}}